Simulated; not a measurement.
{"formula": "MgHfN2", "space_group": "Pnma", "property": "orbital make-up of the electronic states", "method": {"name": "r²SCAN, with Löwdin's projections of the states", "program": "our DFT code", "known_error": "In our tests on 61 crystals, our DFT code and VASP agreed within 0.05 eV on a centre and 1 point on a share nine times in ten, but another choice of orbitals often changes a share by 10 to 60% of itself, and typically moves a centre by 0.1 eV, or by 0.3 for an early metal's d and 0.7 for a metal's p."}, "notes": ["Our DFT code projects the states on free atoms' orbitals, made orthogonal by Löwdin's method, and our own script averages over energy, so counts and shares are approximate.", "A shell's centre is the mean energy of the middle 80% of its filled states, over all its element's atoms, and its marks are the means around their 10% and 90% points. Its count includes its share of the bonds, so a formally empty shell has one too.", "What a shell has below the lowest energy that is counted, as in the 2s bands of N, O and F, is left out, so its count can be short.", "Energies are from the valence-band top, and states are counted down to −12 eV. A shell may have gaps between its marks, so its centre is a mean and needn't be a level. Weight in a distant band can pull a mark far out, and the centre too.", "The shares of the highest filled and the lowest empty state are means over any states that are degenerate with them. Those within 0.3 eV can differ, since a flatter band nearby can outweigh that state.", "The rest of the states lies in shells that aren't named, such as most elements' outer s, or in no orbital, as between the atoms. Most metals' empty p shells aren't projected on, so their neighbours' counts and shares take in part of that weight.", "These states are calculated without spin–orbit coupling, which would split Hf 5d.", "The remaining notes are on the crystal's structure and ground state.", "The gap in r²SCAN is typically 20 to 30% too narrow, by our tests."], "structure": {"cell": {"a": 6.368, "b": 4.419, "c": 7.386}, "sites": [["Mg", "4c", 0.0783, 0.25, 0.1187], ["Hf", "4c", 0.0878, 0.25, 0.6304], ["N", "4c", 0.4157, 0.25, 0.632], ["N", "4c", 0.4206, 0.25, 0.1152]], "relaxed_in": "r²SCAN", "starting_structure": "a calculated one from the Alexandria database"}, "values": {"filled_shells": {"Hf 5d": {"electrons_per_atom": 2.1, "centre_eV": -3.29, "lower_mark_eV": -4.8, "upper_mark_eV": -1.8}, "N 2p": {"electrons_per_atom": 4.5, "centre_eV": -2.64, "lower_mark_eV": -4.5, "upper_mark_eV": -1.0}}, "shares_within_0.3_eV_of_the_valence_band_top_percent": {"N 2p": 93, "Hf 5d": 3, "the rest": 4}, "shares_within_0.3_eV_of_the_conduction_band_bottom_percent": {"Hf 5d": 82, "N 2p": 13, "the rest": 5}, "shares_of_the_highest_filled_state_percent": {"N 2p": 97, "Hf 5d": 1, "the rest": 3}, "shares_of_the_lowest_empty_state_percent": {"Hf 5d": 84, "N 2p": 11, "the rest": 5}}, "ground_state": {"method": "r²SCAN", "program": "our DFT code", "energy_above_hull_meV_per_atom": 49, "magnetic_order": "none"}, "notes_on_the_results": {"notes": ["The remaining notes are on the crystal's structure and ground state.", "The crystal lies 49 meV per atom above another structure of this formula, one built by analogy with a form of MgZrN₂, in space group I4_1/amd."]}, "run_times": {"this_property": ["Our DFT code, r²SCAN single point with density of states (16 atoms, 96 k-points, 936-point k-mesh for the density of states): 23 s on 16 vCPUs (AMD EPYC)."]}}